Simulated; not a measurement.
{"formula": "Ba3Sb2P", "space_group": "P-62m", "property": "relaxed structure and formation energy", "method": {"name": "r²SCAN+rVV10", "program": "dft", "known_error": "On compounds with a large volume per atom in our tests, it missed measured formation enthalpies by 0.06 eV per atom and volumes by 1.7% on average. Its competing phases and elements may have used one too. Put on one zero, their energies agreed within 0.13 meV per atom in nine of ten, but about one magnetic run in fifty ended in another state."}, "notes": ["A learned potential took the relaxation's first steps, and DFT finished it. No distortion of lower symmetry was looked for, except any that an order of spins or orbitals brings, so the crystal may be unstable against one.", "The values with spin–orbit coupling rest on a further run, with no atom moved. All the others leave it out.", "The hull is built from a list of measured and predicted phases of these elements, in the same method. Most of those were relaxed by a learned potential and then loosely by DFT, which in a few left the potential's cell as it was.", "A label such as Ba1 counts that element's sites, in the structure's order.", "The formation energy is relative to bcc Ba, rhombohedral Sb and black P (measured enthalpies usually start from red P or else from white P, which lies higher).", "Our list of phases has no other structure of this formula, so none was compared.", "Without spin–orbit coupling, a narrow gap in r²SCAN+rVV10 of a compound of Sb, Te, Hg or Tl can be too wide as well as too narrow.", "With spin–orbit coupling a gap in r²SCAN+rVV10 is usually too narrow, so it needn't be nearer the real one than the gap without."], "caution": "Some of these results are doubtful; see the notes after them.", "structure": {"cell": {"a": 8.974, "c": 6.753}, "sites": [["Ba", "3f", 0.2897, 0, 0], ["Ba", "3g", 0.6623, 0, 0.5], ["Sb", "4h", "1/3", "2/3", 0.2134], ["P", "2e", 0, 0, 0.3303]], "relaxed_in": "r²SCAN+rVV10", "before_relaxation": {"source": "a calculated one from the Open Quantum Materials Database", "space_group": "P-62m", "cell": {"a": 9.086, "c": 6.768}, "sites": [["Ba", "3f", 0.2919, 0, 0], ["Ba", "3g", 0.6647, 0, 0.5], ["Sb", "4h", "1/3", "2/3", 0.2166], ["P", "2e", 0, 0, 0.3296]]}}, "values": {"formation_energy_eV_per_atom": -1.219, "energy_above_hull_meV_per_atom": 28, "cohesive_energy_eV_per_atom": 3.85, "band_gap_eV": 0.51, "gap_is_direct": false, "least_direct_gap_eV": 0.91, "density_g_per_cm3": 4.84, "volume_Å3_per_atom": 39.25, "magnetic_order": "none", "formation_energy_with_spin_orbit_eV_per_atom": -1.221, "band_gap_with_spin_orbit_eV": 0.37, "least_direct_gap_with_spin_orbit_eV": 0.84, "dimensions_of_bonding": 3, "is_polar": false, "nearest_neighbours_Å": {"P–P": 2.29, "Sb–Sb": 2.88, "Ba–P": 3.24}, "neighbours": {"Ba1": "2 P at 3.43 Å and 4 Sb at 3.51 Å", "Ba2": "2 P at 3.24 Å and 4 Sb at 3.55 Å", "Sb": "1 Sb at 2.88 Å and 6 Ba (3 at 3.51 and 3 at 3.55 Å)", "P": "1 P at 2.29 Å and 6 Ba (3 at 3.24 and 3 at 3.43 Å)"}, "lowest_mixture_of_other_formulas": [{"formula": "Ba5Sb4", "space_group": "Cmce", "share_of_atoms": 0.562, "formation_energy_eV_per_atom": -1.316, "structure_is_from": "the Materials Project"}, {"formula": "Ba3P4", "space_group": "Fdd2", "share_of_atoms": 0.292, "formation_energy_eV_per_atom": -1.186, "structure_is_from": "the Materials Project"}, {"formula": "Ba3Sb4", "space_group": "Fdd2", "share_of_atoms": 0.146, "formation_energy_eV_per_atom": -1.104, "structure_is_by_analogy": true}], "energy_above_that_mixture_meV_per_atom": 28}, "notes_on_the_results": {"notes": ["With a gap as narrow as this crystal's, r²SCAN+rVV10 can put the wrong valley lowest, as it does in Ge.", "The relaxed crystal is itself among the listed phases, one from OQMD.", "No moments survive from a start with parallel spins.", "The band gap is indirect, from Γ to A. The least direct gap lies at A."]}, "run_times": {"relaxation_and_ground_state": ["The learned potential PET-MAD, first guess at the structure, which DFT may not use (12 atoms): 10 s on 4 vCPUs (AMD EPYC).", "r²SCAN+rVV10 single point, 2 runs (12 atoms, 36 k-points): 17 s and 37 s (spin-polarised) on 4 vCPUs (AMD EPYC).", "r²SCAN+rVV10 relaxation, 2 runs (12 atoms): 18 s (150 k-points, 5 steps) and 19 s (80 k-points, 7 steps) on 16 vCPUs (AMD EPYC).", "r²SCAN+rVV10 single point with band energies (12 atoms, 80 k-points, bands at 35 k-points): 15 s on 16 vCPUs (AMD EPYC).", "r²SCAN+rVV10 single point with band energies (12 atoms, 80 k-points, bands at 6 k-points): 23 s on 4 vCPUs (AMD EPYC).", "r²SCAN+rVV10+SOC single point with band energies, 2 runs (12 atoms, 36 k-points): 25 s (with a search for the band edges over many further k-points) and 26 s (bands at 8 k-points) on 16 vCPUs (AMD EPYC).", "Together these used 33 vCPU-minutes."]}}